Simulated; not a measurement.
{"formula": "LiTaO3", "space_group": "R3c", "property": "barrier to an ion's migration", "of": {"ion": "Li", "charge": 1, "mechanism": "vacancy", "path": "the easiest"}, "method": {"name": "r²SCAN in a supercell, on paths from nudged elastic bands in the learned potential PET-MAD", "program": "The DFT code, with UPET 0.3.1 and ASE 3.30 for the paths"}, "notes": ["The barrier is the least energy, above the lowest form of one isolated vacancy, at which the hops that were found join into an endless path. The energy to make the vacancy, its binding to other defects, and zero-point motion are left out.", "The supercell has 80 atoms and repeats every 10.3 Å, with the crystal's lattice held. The vacancy is made by removing Li⁺, against a uniform background charge, so no polaron goes with it.", "The potential's own values, the neighbours at the saddle and the size corrections come from structures that the learned potential PET-MAD relaxed and DFT didn't. The potential was trained on r²SCAN, and has no notion of charge.", "Each energy has its own size correction, for the strain between the defect and its periodic copies, which the potential finds in a cell of 320 atoms.", "The search follows a limited number of forms and hops, and can miss a lower path.", "Fixed settings of the search for hops, unless a run says otherwise: BFGS relaxes the defect's forms to 0.015 eV/Å or for 150 steps, whichever comes first. A band starts with 5 to 9 images between its ends, and has springs of 1 eV/Å² and the improved tangent. FIRE moves it to 0.3 eV/Å or for 25 steps, and then, with its top image climbing and looser limits for the others, to 0.04 eV/Å or for 80 steps. A band that passes a resting place is split there. A top image that hasn't settled is then moved on its own, by BFGS. A hop is given up if its ends relax to other places, if over 0.12 eV/Å is left on its top image, or if an atom jumps over 2.2 Å between images. In a larger cell BFGS relaxes each form and saddle to 0.01 eV/Å or for 110 steps, with a saddle kept from moving along its band. Any band still running 120 minutes into the search is stopped, and so is any relaxation at 180 minutes.", "Fixed settings of DFT's correction of a hop: it takes up to 10 quasi-Newton steps, which start from the potential's force constants and move no atom over 0.2 Å. They end once the next is predicted to change the energy by under 0.02 eV, or 0.06 after the last that is allowed, and that change is added. A saddle whose first forces reach 0.15 eV/Å (rms) is also tested by a step off it.", "The values leave out spin–orbit coupling.", "The remaining notes are on the crystal's structure and ground state.", "In a wide-gap oxide of Ti, V, Nb, Ta, Mo or W, the gap in r²SCAN is typically 0 to 15% below the measured edge of absorption, by our tests.", "With spin–orbit coupling a gap in r²SCAN is usually too narrow, so it needn't be nearer the real one than the gap without."], "caution": "Some of these results are doubtful; see the notes after them.", "structure": {"cell": {"a": 5.137, "c": 13.801}, "sites": [["Li", "6a", 0, 0, 0], ["Ta", "6a", 0, 0, 0.2169], ["O", "18b", 0.0472, 0.3437, 0.2857]], "relaxed_in": "r²SCAN", "starting_structure": "a measured one from the Crystallography Open Database"}, "values": {"barrier_eV": 1.3, "path_crosses_the_crystal": "in all three directions", "hops_calculated_in_DFT": [{"between": "two Li sites", "length_Å": 3.75, "direction": "along ⟨2 −2 1⟩", "saddle_above_the_lowest_form_eV": 1.3}], "neighbours_of_the_moving_ion": {"at_the_limiting_saddle": "2 O at 1.74 to 1.79 Å", "nearest_other_atom_there": "O at 2.12 Å", "nearest_O_there_had_they_not_moved": "1.44 to 1.60 Å", "nearest_O_when_it_is_on_its_lattice_site": "6 at 2.04 to 2.27 Å"}, "size_correction_in_the_barrier_eV": -0.04, "by_the_learned_potential_alone": {"barrier_eV": 1.26, "energies_along_the_limiting_hop_without_size_correction_eV": [0.0, 0.27, 0.93, 1.29, 1.1, 0.71, 0.31, 0.14, 0.0], "limiting_hop_bows_by_Å": 0.8}}, "ground_state": {"method": "r²SCAN", "program": "dft", "energy_above_hull_meV_per_atom": 0, "magnetic_order": "none"}, "notes_on_the_results": {"notes": ["For the vacancy and the saddle, DFT's energy is that of a structure which the potential relaxed and DFT didn't, since DFT's forces on it were already small.", "On the potential's vacancy and saddle, r²SCAN found forces of 0.04 eV/Å (rms), so small that the energy to be gained by relaxing was only estimated.", "In the supercell the potential has 1.29 eV for the saddle that limits its own easiest path, and on the same structures, with no atom moved, a second potential, PET-OMat, has 1.31 eV.", "The remaining notes are on the crystal's structure and ground state.", "Learned potentials relaxed some other structures of this formula and put them higher, and DFT didn't calculate them, so one may still be lower."]}, "run_times": {"this_property": ["The learned potential PET-MAD, relaxations and nudged elastic bands for a vacancy's hops (79 atoms, at least 2 paths, minima and saddles relaxed again with 319 atoms): 3.8 min on 16 vCPUs (AMD EPYC).", "The learned potential PET-MAD, finite-difference Hessian to precondition DFT's steps, 2 runs (79 atoms): 69 to 76 s each on 4 vCPUs (Intel Xeon).", "r²SCAN single point, 2 runs (79 atoms, 1 k-point, charged cell): 29 s each on 4 vCPUs (Intel Xeon).", "Together these used 74 vCPU-minutes."]}}